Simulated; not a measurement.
{"formula": "CeNiC2", "space_group": "Amm2", "property": "relaxed structure and ground state", "method": {"name": "r²SCAN+D4", "program": "dft", "in_general": "The crystal is relaxed with density functional theory in a plane-wave PAW code, using r²SCAN+D4, with spin. That is r²SCAN, a meta-GGA functional, with the D4 correction for dispersion forces. DFT starts from a learned potential's guess (PET-MAD or PET-OMat) where that lies near the starting structure, and from the starting structure too where the guess goes far. A few collinear magnetic orders are tried wherever a moment survives, and the relaxation keeps the starting symmetry unless such an order lowers it. All this is at 0 K, for perfectly ordered crystals, without zero-point energy, spin–orbit coupling or a Hubbard U. D4 adds an attraction between pairs of atoms, whose strength goes by their elements, their numbers of neighbours and their estimated charges, and a term for triples. For many elements the pairs' strength can change abruptly with the number of neighbours, which put steps of up to 40 meV per atom in the energies of their measured crystals as we scaled the cells. Such steps turned up with Be, Na, Mg, K, Ca, Cr, Mn, Fe, Co, Ni, Rb, Sr, Tc, Ru, Pd, In, Sn, Cs, Ba, Eu, Re, Os, Tl and Pb, though seldom with some of them. Smaller ones, of up to about 7 meV per atom, also turned up with some of the other elements, most often Mo and W."}, "notes": ["r²SCAN leaves the 4f electron of trivalent Ce at the Fermi level, which can make an insulator a metal. A partly filled 4f shell has several states in r²SCAN, and a calculation can end in one that is up to 0.1 eV per atom above the lowest.", "The dispersion term of r²SCAN+D4 can change abruptly with an atom's number of neighbours. As we scaled measured crystals' cells, this put steps of up to 12 meV per atom in the energies of some with Ni. We didn't check this crystal or its elements' references for such a step. One could make its cell and energy wrong."], "caution": "Some of these results are doubtful; see the notes after them.", "values": {"volume_Å3_per_atom": 13.06, "density_g_per_cm3": 7.08, "formation_energy_eV_per_atom": -0.339, "band_gap_eV": 0.0, "magnetic_order": "antiferromagnetic", "net_spin_moment_μB_per_formula_unit": 0.0, "largest_atomic_spin_moment_μB": 0.74}, "structure": {"cell": {"a": 3.85, "b": 4.498, "c": 6.032}, "sites": [["Ce", "2a", 0, 0, 0], ["Ni", "2b", 0.5, 0, 0.3948], ["C", "4e", 0.5, 0.1528, 0.7038]], "relaxed_in": "r²SCAN+D4", "starting_structure": "a calculated one from the Materials Project", "before_relaxation": {"space_group": "Amm2", "cell": {"a": 3.863, "b": 4.509, "c": 6.059}, "sites": [["Ce", "2a", 0, 0, 0], ["Ni", "2b", 0.5, 0, 0.3945], ["C", "4e", 0.5, 0.1526, 0.7037]]}}, "notes_on_the_results": {"notes": ["Relaxed CeNiC₂: space group Amm2, 4 atoms in the primitive cell, 13.06 Å³ per atom, 7.08 g/cm³", "Neighbours: Ce has 8 C (4 at 2.71 and 4 at 2.77 Å) and 6 Ni (4 at 3.03 and 2 at 3.06 Å). Ni has 4 C (2 at 1.94 and 2 at 1.99 Å) and 6 Ce (4 at 3.03 and 2 at 3.06 Å). C has 1 C at 1.37 Å, 2 Ni at 1.94 and 1.99 Å and 4 Ce (2 at 2.71 and 2 at 2.77 Å). The shortest Ce–Ce distance is 3.76 Å and Ni–Ni 3.76 Å.", "Formation energy: −0.339 eV per atom, from fcc Ce (space group Fm-3m), ferromagnetic fcc Ni (space group Fm-3m) and graphite (space group P6_3/mmc).", "Magnetism: undecided, since the states that were compared may fill their orbitals differently. The results here are for the one that ends lowest, which is antiferromagnetic, with no net moment. Spins are opposed in all of the Ce–Ce pairs at 3.76 Å and in all at 3.85 Å. The spins form alternating (102) layers, 2.4 Å apart. The moments within atomic spheres, whose radii are about 0.4 of each atom's shortest bond and so grow with it, are Ce ±0.74 μB.", "This is the lowest state found from ten collinear starts. On the structure relaxed from parallel spins, rougher runs with fewer k-points give the states these energies in meV per Ce, by the share of Ce–Ce pairs that are opposed: this order (all at 3.77 Å, all at 3.84 Å and none at 6.05 Å), −77; none at 3.77 Å, all at 3.84 Å and none at 6.05 Å, −74; half at 3.77 Å, all at 3.84 Å and none at 6.05 Å, −64; half at 3.77 Å, all at 3.84 Å and all at 6.05 Å, −61; parallel, 0. With each relaxed and with the full k-points, this state lies 76 meV per Ce below parallel spins. The list leaves out further states, from −58 up.", "In our runs on such 4f spins, the parallel order and the best opposed one mostly lie within a few meV, so a difference this large probably comes from another filling of the 4f orbitals. It isn't counted as a coupling of the spins, and the order is in doubt.", "Band gap (r²SCAN+D4): none, so it is a metal. The density of states at the Fermi level, averaged over about 0.1 eV, is 0.47 per eV per atom."], "on_the_method": {"caveats": ["In our runs on such 4f spins, the parallel order and the best opposed one mostly lie within a few meV, so a difference this large probably comes from another filling of the 4f orbitals. It isn't counted as a coupling of the spins, and the order is in doubt."]}}, "run_times": {"this_calculation": ["r²SCAN+D4 single point, 14 runs: from 14 s (4 atoms, 180 k-points, spin-polarised) to 2.7 min (16 atoms, 144 k-points, spin-polarised, light settings) on 4 vCPUs, summing to 14 min.", "r²SCAN+D4 single point, 2 runs (spin-polarised): 34 s (8 atoms, 1,008 k-points) and 92 s (16 atoms, 160 k-points, light settings) on 16 vCPUs (AMD EPYC).", "r²SCAN+D4 relaxation (4 atoms, 672 k-points, spin-polarised, 8 steps): 2.2 min on 4 vCPUs (AMD EPYC).", "r²SCAN+D4 relaxation, 2 runs (spin-polarised): 95 s (8 atoms, 360 k-points, 6 steps) and 3.7 min (4 atoms, 4,032 k-points, 10 steps) on 16 vCPUs.", "r²SCAN+D4 single point with band energies (8 atoms, 1,008 k-points, bands at 348 k-points, spin-polarised): 33 s on 16 vCPUs (AMD EPYC).", "Together these used 3.2 vCPU-hours."]}}